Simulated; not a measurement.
{"formula": "MnPtAu6", "space_group": "C2/m", "property": "relaxed structure and formation energy", "method": {"name": "r²SCAN", "program": "dft", "known_error": "On magnetic metals in our tests, it missed measured formation enthalpies by 0.08 eV per atom and volumes by 2% on average. Its competing phases and elements may have used any of our builds. Put on one zero, their energies agreed within 0.13 meV per atom in nine of ten, but about one magnetic run in fifty ended in another state."}, "notes": ["A learned potential took the relaxation's first steps, and DFT finished it. No distortion of lower symmetry was looked for, except any that an order of spins or orbitals brings, so the crystal may be unstable against one.", "The values with spin–orbit coupling rest on a further run, with no atom moved and the spins started along c. All the others leave it out.", "The hull is built from a list of measured and predicted phases of these elements, in the same method. Most of those were relaxed by a learned potential and then loosely by DFT, which in a few left the potential's cell as it was.", "In our tests the cohesive energies of 22 transition metals missed by 0.4 eV per atom on average, and a compound carries its elements' errors in proportion.", "The states at the Fermi level are averaged over about 0.1 eV.", "A label such as Au1 counts that element's sites, in the structure's order.", "The formation energy is relative to antiferromagnetic δ-Mn (lower in r²SCAN than its usual form), fcc Pt and fcc Au.", "Our list of phases has no other structure of this formula, so none was compared.", "r²SCAN can give a metal moments that are too large, or that the real one lacks, and can choose the wrong order."], "values": {"formation_energy_eV_per_atom": -0.104, "energy_above_hull_meV_per_atom": 86, "cohesive_energy_eV_per_atom": 3.79, "band_gap_eV": 0.0, "states_at_fermi_level_per_eV_per_atom": 0.33, "unenhanced_sommerfeld_coefficient_mJ_per_K2_per_mol_of_atoms": 0.77, "density_g_per_cm3": 17.57, "volume_Å3_per_atom": 16.92, "magnetic_order": "ferromagnetic", "kind_of_order_is_decided_in_this_method": true, "net_moment_μB_per_formula_unit": 4.44, "formation_energy_with_spin_orbit_eV_per_atom": -0.11, "band_gap_with_spin_orbit_eV": 0.0, "states_at_fermi_level_with_spin_orbit_per_eV_per_atom": 0.35, "dimensions_of_bonding": 3, "is_polar": false, "nearest_neighbours_Å": {"Au–Au": 2.85, "Mn–Au": 2.86, "Pt–Au": 2.88}, "neighbours": {"Mn": "12 Au (2 at 2.86, 8 at 2.87 and 2 at 2.89 Å) [cuboctahedron]", "Pt": "12 Au (4 at 2.88, 4 at 2.89 and 4 at 2.91 Å) [cuboctahedron]", "Au1": "1 Mn at 2.86 Å, 8 Au at 2.87 to 2.91 Å and 3 Pt (1 at 2.88 and 2 at 2.89 Å) [cuboctahedron]", "Au2": "8 Au at 2.85 to 2.90 Å, 3 Mn (2 at 2.87 and 1 at 2.89 Å) and 1 Pt at 2.88 Å [cuboctahedron]", "Au3": "8 Au (1 at 2.85, 5 at 2.87 and 2 at 2.91 Å), 2 Mn at 2.87 Å and 2 Pt at 2.91 Å [cuboctahedron]"}, "lowest_mixture_of_other_formulas": [{"formula": "Au", "share_of_atoms": 0.75}, {"formula": "MnPt", "space_group": "P4/mmm", "share_of_atoms": 0.25, "formation_energy_eV_per_atom": -0.76, "structure_is_from": "the Materials Project"}], "energy_above_that_mixture_meV_per_atom": 86}, "structure": {"cell": {"a": 9.087, "b": 4.081, "c": 8.197, "beta": 117.06}, "sites": [["Mn", "2a", 0, 0, 0], ["Pt", "2c", 0, 0, 0.5], ["Au", "4i", 0.2479, 0, 0.3732], ["Au", "4i", 0.2511, 0, 0.8751], ["Au", "4i", 0.4991, 0, 0.2466]], "relaxed_in": "r²SCAN", "before_relaxation": {"source": "a calculated one from the Alexandria database", "space_group": "C2/m", "cell": {"a": 9.113, "b": 4.12, "c": 8.315, "beta": 117.32}, "sites": [["Mn", "2a", 0, 0, 0], ["Pt", "2c", 0, 0, 0.5], ["Au", "4i", 0.2475, 0, 0.3728], ["Au", "4i", 0.2521, 0, 0.876], ["Au", "4i", 0.4989, 0, 0.2467]]}}, "run_times": {"relaxation_and_ground_state": ["The learned potential PET-OMat, first guess at the structure, which DFT may not use (8 atoms): 11 s on 4 vCPUs (AMD EPYC).", "r²SCAN single point (8 atoms, 81 k-points, spin-polarised): 18 s on 4 vCPUs (Intel Xeon).", "r²SCAN single point, 10 runs (spin-polarised): from 14 s (16 atoms, 192 k-points, light settings) to 84 s (16 atoms, 384 k-points) on 16 vCPUs, summing to 6.7 min.", "r²SCAN relaxation, 2 runs (8 atoms, spin-polarised): 21 s (288 k-points, 5 steps) and 69 s (720 k-points, 4 steps) on 16 vCPUs (Intel Xeon).", "r²SCAN single point with band energies (8 atoms, 768 k-points, bands at 482 k-points, spin-polarised): 32 s on 16 vCPUs (AMD EPYC).", "r²SCAN single point with density of states (8 atoms, 189 k-points, 1,512-point k-mesh for the density of states, spin-polarised): 48 s on 16 vCPUs (Intel Xeon).", "r²SCAN+SOC single point with density of states (8 atoms, 189 k-points, 1,512-point k-mesh for the density of states): 90 s on 16 vCPUs (Intel Xeon).", "Together these used 3.0 vCPU-hours."]}}